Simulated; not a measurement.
{"material": "Pca2₁ HfO₂(100) on Im-3m Ta(100)", "what": "A dielectric film's permittivity, and the inverse capacitance of its ideal interface, calculated in r²SCAN+rVV10", "check_against_measurements": "The interface capacitance from this method failed its check against measurements, so it is only an ideal, abrupt interface's and shouldn't be taken for a real device's. On six measured capacitors it did worse than guessing, being about 60 m²/F too low for two of amorphous Al₂O₃, for which sapphire stood in, and from 7 too low to 9 too high for the others. The permittivities were far better than guessing, but also missed the bars that were set beforehand: the static one through a few crystals with soft modes, and the electronic one narrowly.", "cell": {"method": "Both lattices are from r²SCAN+rVV10 in VASP, and the electrode is strained to fit the film. This is the pair's smallest fit, whose faces needn't be those that would grow. The learned potential PET-MAD, with D3's dispersion, relaxed 32 placings and chose the endings and how the two lie. r²SCAN+rVV10 in our DFT code then relaxed the stack to 0.01 eV/Å, within any symmetry that it nearly had, and with the electrode's last 3 Å held where that potential left it. The DFT runs have no spin. It wasn't searched for unstable modes, and nothing tests whether the two would react.", "film": {"bulk_lattice_lengths_A": [5.223, 5.015, 5.037], "atoms": 108, "thickness_between_outer_atoms_A": 23.2, "plane_at_the_interface_before_relaxing": "2 O"}, "electrode": {"bulk_lattice_lengths_A": [3.294, 3.294, 3.294], "atoms": 30, "thickness_between_outer_atoms_A": 8.6, "plane_at_the_interface_before_relaxing": "5 Ta", "strain_in_the_plane": "−3.3% and −3.7%"}, "shortest_distance_across": "2.01 Å, from the electrode's Ta to the film's O"}, "definitions": "The permittivity is along the film's normal. For a film of thickness t, 1/C per area is t/(ε ε₀) plus this one interface's inverse capacitance, and a capacitor's other interface adds its own. t counts from where the film would begin if all its atoms had the density of its middle, and each Å by which that plane is moved into the film adds 11.29/ε m²/F. A negative value only means that the film acts thinner than t. The added oxide thickness is the same quantity in Å of SiO₂. The electrode's imperfect screening is included. A small part of that, the Fermi level's rise within its bands, was worked out from its levels outside the program. Here t counts from 1.34 Å above the electrode's highest atom. Our DFT code's own output counts t from the input's dielectric_boundary, midway between the two sides, and lacks that small part, so it prints another value.", "with_relaxed_ions": {"method": "r²SCAN+rVV10, on 4×4 k-points with 0.15 eV of Gaussian smearing. A charged sheet over the film draws in 3×10¹² electrons per cm², and the values come from a straight line through the potential's change in the film. The ions relax in its field, at 0 K, with the film free along its normal and in shear but clamped in its plane. Constant forces cancel those that the first relaxation left.", "program": "Our DFT code (PAW, 500 eV)", "known_error": "The permittivity was a median of 4% from measurements at room temperature, on 39 crystals, but four of the five measured above 30 came out 18 to 110% too high. The inverse capacitance failed its check, and in trials on about 40 stacks a thicker film, a tighter relaxation or an electrode's finer k-mesh moved it by up to 0.8 m²/F, but for one that then fell into another structure.", "errors_from_the_lines_bend_and_any_leak_alone": {"permittivity": 0.06, "inverse_capacitance_m2_per_F": 0.02}, "static_permittivity": 18.5, "inverse_interface_capacitance_m2_per_F": -0.3, "added_oxide_thickness_A": -0.1}, "with_frozen_ions": {"method": "r²SCAN+rVV10, on 4×4 k-points with 0.15 eV of Gaussian smearing. A charged sheet over the film draws in 3×10¹² electrons per cm², and the values come from a straight line through the potential's change in the film. The ions are frozen.", "program": "Our DFT code (PAW, 500 eV)", "known_error": "The permittivity was 5% too high on average, against 36 measured crystals. This inverse capacitance wasn't compared with measurements. A k-mesh twice as fine moved it by up to 0.3 m²/F on ten electrodes. VASP repeated it within 0.5 on five of the six stacks that had a value in both codes.", "errors_from_the_lines_bend_and_any_leak_alone": {"permittivity": 0.02, "inverse_capacitance_m2_per_F": 0.1}, "electronic_permittivity": 4.63, "inverse_interface_capacitance_m2_per_F": -1.6, "added_oxide_thickness_A": -0.6}, "bulk_crystal": {"method": "The dielectric response of the film's bulk crystal in r²SCAN+rVV10, along the film's normal, at 0 K and in a fixed cell", "program": "our DFT code", "known_error": "Against measurements, the electronic value was 5% too high on average (41 crystals). The static one was a median of 5% off (43), but up to 60% too high where a mode is soft, and over three times too high in rutile.", "pressure_at_this_lattice_GPa": 0.8, "static_permittivity": 18.5, "electronic_permittivity": 4.67}, "structure": {"about": "As relaxed above. The first 108 atoms are the film's.", "cell_in_the_plane_A": [[5.015, 5.037], [-5.015, 5.037]], "symbols": "O O Hf Hf O O O O Hf Hf O O O O Hf Hf O O O O Hf Hf O O O O Hf Hf O O O O Hf Hf O O O O Hf Hf O O O O Hf Hf O O O O Hf Hf O O O O Hf Hf O O O O Hf Hf O O O O Hf Hf O O O O Hf Hf O O O O Hf Hf O O O O Hf Hf O O O O Hf Hf O O O O Hf Hf O O O O Hf Hf O O Ta Ta Ta Ta Ta Ta Ta Ta Ta Ta Ta Ta Ta Ta Ta Ta Ta Ta Ta Ta Ta Ta Ta Ta Ta Ta Ta Ta Ta Ta", "positions_A": "0.05 8.72 39.28; -2.51 6.03 39.09; 1.23 2.40 38.35; -1.19 4.85 38.17; 2.75 3.30 37.48; 0.12 1.14 37.24; 0.14 3.64 36.69; -2.23 5.74 36.36; -1.17 7.42 35.76; -3.80 4.88 35.45; 2.22 3.15 34.86; -0.14 6.16 34.47; -0.16 8.67 34.13; -2.81 5.64 33.68; 1.19 2.38 33.13; -1.15 4.88 32.80; 2.86 3.10 32.25; 0.20 1.11 31.78; 0.21 3.63 31.54; -2.14 5.60 31.04; -1.15 7.41 30.51; -3.83 4.89 30.18; 2.18 3.08 29.64; -0.18 6.15 29.13; -0.18 8.67 28.93; -2.84 5.59 28.42; 1.19 2.37 27.89; -1.15 4.89 27.55; 2.88 3.07 27.02; 0.21 1.11 26.52; 0.22 3.63 26.30; -2.13 5.60 25.80; -1.15 7.41 25.27; -3.82 4.89 24.93; 2.19 3.09 24.38; -0.18 6.15 23.88; -0.18 8.66 23.68; -2.81 5.61 23.18; 1.18 2.36 22.64; -1.13 4.91 22.29; 2.83 3.09 21.69; 0.18 1.08 21.39; 0.23 3.61 20.98; -2.14 5.67 20.55; -1.13 7.42 20.00; -3.80 4.88 19.75; 2.36 3.17 18.78; -0.13 6.18 18.63; -0.13 8.69 18.40; -2.86 5.56 17.93; 0.91 2.00 17.30; -1.12 5.09 17.01; 1.71 3.50 16.09; -0.58 0.85 16.41; 0.05 3.68 39.28; 2.50 6.03 39.09; 1.23 7.44 38.35; 3.82 4.85 38.17; -2.27 3.30 37.48; 0.12 6.18 37.24; 0.14 8.68 36.69; 2.78 5.74 36.36; -1.17 2.38 35.76; 1.21 4.88 35.45; -2.80 3.15 34.86; -0.14 1.12 34.47; -0.16 3.63 34.13; 2.21 5.64 33.68; 1.19 7.42 33.13; 3.86 4.88 32.80; -2.15 3.10 32.25; 0.20 6.15 31.78; 0.21 8.66 31.54; 2.87 5.60 31.04; -1.15 2.37 30.51; 1.19 4.89 30.17; -2.84 3.08 29.64; -0.18 1.11 29.14; -0.18 3.63 28.93; 2.17 5.59 28.42; 1.19 7.41 27.89; 3.86 4.89 27.55; -2.14 3.07 27.03; 0.22 6.15 26.50; 0.22 8.67 26.31; 2.87 5.59 25.80; -1.15 2.37 25.27; 1.18 4.89 24.93; -2.85 3.07 24.40; -0.17 1.11 23.93; -0.17 3.63 23.67; 2.17 5.61 23.19; 1.18 7.41 22.64; 3.83 4.88 22.32; -2.15 3.12 21.79; 0.22 6.15 21.24; 0.20 8.65 21.07; 2.84 5.59 20.57; -1.17 2.35 20.05; 1.21 4.85 19.57; -2.79 3.11 19.16; -0.02 1.18 18.92; -0.18 3.65 18.24; 2.28 5.67 17.95; 1.31 7.44 17.43; 3.45 4.23 17.05; -2.26 3.42 16.38; 0.56 6.07 16.03; 2.18 6.80 6.00; -1.83 3.78 7.56; 2.18 6.79 9.25; -1.87 3.76 11.03; 2.16 6.73 12.78; -1.82 3.66 14.42; -0.83 5.80 6.00; 0.17 7.81 7.56; -0.84 5.80 9.25; 0.18 7.79 11.02; -0.91 5.78 12.70; -0.01 7.52 14.57; 3.18 3.78 6.00; 4.19 5.79 7.56; 3.19 3.78 9.25; 4.21 5.78 11.04; 3.22 3.87 12.77; -0.61 0.84 14.40; 0.18 2.77 6.00; 1.18 4.79 7.56; 0.17 2.78 9.26; 1.16 4.79 11.04; 0.19 2.77 12.66; 0.93 4.71 14.52; -3.84 4.79 6.00; -2.84 6.80 7.56; -3.84 4.78 9.25; -2.82 6.83 11.01; -3.81 4.75 12.75; -2.76 7.09 14.50"}, "run_times": ["structure search with the learned potential PET-MAD and D3 (138 atoms): 319 s on 16 vCPUs (AMD EPYC).", "r²SCAN+rVV10 relaxation of the stack in our DFT code (138 atoms): 1,355 s on 16 vCPUs (AMD EPYC).", "r²SCAN+rVV10 gating of the stack with frozen ions in our DFT code (138 atoms): 830 s on 32 vCPUs (AMD EPYC).", "r²SCAN+rVV10 gating of the stack with relaxed ions in our DFT code (138 atoms): 2,397 s on 60 vCPUs (Intel Xeon).", "r²SCAN+rVV10 dielectric response of the bulk crystal in our DFT code (12 atoms): 57 s on 16 vCPUs (AMD EPYC)."]}